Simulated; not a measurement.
{"formula": "Rb2MgMnH6", "space_group": "P-3m1", "property": "altermagnetism and spin splitting", "method": {"name": "r²SCAN", "program": "dft", "known_error": "Its classing of a given order agreed with a second analysis for all 137 antiferromagnets in our tests, so it is as sure as the calculated order and structure."}, "notes": ["The remaining notes are on the crystal's structure and ground state.", "r²SCAN can choose the wrong magnetic order, or give one to a crystal that really has none."], "caution": "The crystal's structure or ground state is in some doubt; see the notes after the results.", "values": {"is_altermagnet": false, "largest_spin_moment_within_a_sphere_μB": 0.82}, "structure": {"cell": {"a": 6.038, "c": 4.898}, "sites": [["Rb", "2d", "1/3", "2/3", 0.2873], ["Mg", "1a", 0, 0, 0], ["Mn", "1b", 0, 0, 0.5], ["H", "6i", 0.1311, 0.8689, 0.7061]], "relaxed_in": "r²SCAN", "starting_structure": "a calculated one, made by putting other elements into a structure from the Materials Project or the Crystallography Open Database and relaxing it with the learned potential PET-OMat"}, "ground_state": {"method": "r²SCAN", "program": "dft", "energy_above_hull_meV_per_atom": 8, "magnetic_order": "antiferromagnetic"}, "notes_on_the_results": {"notes": ["In the calculated order, spins are opposed in all of the Mn–Mn pairs at 4.90 Å and in 2/3 at 6.04 Å. The real crystal's pattern can be another.", "It isn't an altermagnet, since a translation takes one spin's atoms to the other's, which makes the two spins' bands the same at every k-point. None of the orders that were searched is one.", "The remaining notes are on the crystal's structure and ground state.", "In its magnetic order, a distortion strains the crystal by up to 1.0% and shifts atoms by up to 0.02 Å, which is averaged out in the structure that is given.", "Without a U, the gap in r²SCAN of a compound with moments on an open d shell can be several times too narrow."]}}